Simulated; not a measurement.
{"formula": "RaIF", "space_group": "P4/nmm", "property": "Bader charges", "method": {"name": "r²SCAN+rVV10, with Bader's analysis of the density", "program": "our DFT code", "known_error": "In our tests on over 100 crystals, our DFT code's and VASP's mean charges of an element differed by 0.01 e in the median, and by about 0.3 e at most, in perchlorates, where our DFT code's match a calculation with all the electrons."}, "notes": ["A Bader charge is not an oxidation state: in a salt it's usually smaller, and in an alloy it also counts how the atoms share the space.", "Our own script averages the atoms' charges, and gives any maximum of the density on a bond between two like atoms of a non-metal or metalloid to those atoms.", "The values leave out spin–orbit coupling.", "The remaining notes are on the crystal's structure and ground state.", "Nearly all the compounds of Ra from which the hull is built are copies of like elements' compounds, so a missing competing phase is likelier than usual.", "The gap of a halide in r²SCAN+rVV10 is typically 25 to 35% too narrow, by our tests.", "With spin–orbit coupling a gap in r²SCAN+rVV10 is usually too narrow, so it needn't be nearer the real one than the gap without."], "structure": {"origin_choice": 2, "cell": {"a": 4.811, "c": 7.912}, "sites": [["Ra", "2c", 0.25, 0.25, 0.1717], ["I", "2c", 0.25, 0.25, 0.6535], ["F", "2a", 0.75, 0.25, 0]], "relaxed_in": "r²SCAN+rVV10", "starting_structure": "a calculated one, made by putting other elements into a structure from the Materials Project or the Crystallography Open Database, with its cell estimated from like compounds, by learned potentials and a fit to DFT's volumes"}, "values": {"mean_charges_e": {"Ra": 1.65, "I": -0.76, "F": -0.88}, "mean_basin_volumes_Å3": {"Ra": 29.0, "I": 47.4, "F": 15.1}}, "ground_state": {"method": "r²SCAN+rVV10", "program": "our DFT code", "energy_above_hull_meV_per_atom": 0, "magnetic_order": "none"}, "run_times": {"this_property": ["Our DFT code, r²SCAN+rVV10 single point with Bader charges (6 atoms, 192 k-points): 13 s on 4 vCPUs (AMD EPYC)."]}}